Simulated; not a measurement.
{"series": "SiCl3F* → SiCl3* + F*, on the clean faces of conductors", "what_changes": "the face", "about": "These values are gathered from the members' own records, and the series may have further members that aren't given here. A pair of members is compared in the methods that have both. The methods disagree on it if two put it in opposite orders, each by more than any stated margin, and it's otherwise too close to tell if one is within that margin. Signs are counted likewise. A percentage is null where the mean size is within the margin. Agreement between methods doesn't show that they're right.", "quantities": [{"quantity": "the reaction's energy, in eV", "methods_and_checks": ["Plane-wave PAW DFT. rev-vdW-DF2 made the structures and vibrations, from starts that learned potentials proposed, and r²SCAN+rVV10, optB88-vdW and RPBE are single points on those structures. optB88-vdW is close kin to rev-vdW-DF2, so their agreement shows little, and RPBE has no dispersion, so it binds large fragments too weakly. A star marks what is adsorbed. Each fragment is alone in its cell on a clean face, where a film that grows is crowded and rough. Energies are electronic, with no zero-point energy unless they say so. Against 9 binding energies of H, O and small molecules on Ru, Rh and Ir, derived from measurements, the mean absolute error was 0.33 eV (29% of the mean size) in rev-vdW-DF2, 0.49 (43%) in r²SCAN+rVV10, 0.33 (29%) in optB88-vdW and 0.29 (25%) in RPBE. In rev-vdW-DF2, all of them were too strong. RPBE's error is mostly that of NH₃ and two alkanes, which it binds too weakly or not at all. In rev-vdW-DF2, 7 differences between them of over 0.2 eV (0.61 on average) were 25% off, and 100% had the right sign. So rev-vdW-DF2 missed our pass mark (0.2 eV and 25%, with differences under 50% off and 85% right in sign). Trends between faces are barely tested. No measured case had a halogen, a precursor or a large ligand, or was on Mo or a compound."], "members": [{"member": "C49-TiSi₂(021)", "note": "SiCl3F* is taken as it lands from the gas, with no full bond from its Si to the slab. A form with one may be much lower, and may be the one in which it lands on another face.", "rev-vdW-DF2": -0.58, "r²SCAN+rVV10": -0.64, "optB88-vdW": -0.54, "RPBE": -0.12}, {"member": "C54-TiSi₂(111)", "note": "SiCl3F* is taken as it lands from the gas, with no full bond from its Si to the slab. A form with one may be much lower, and may be the one in which it lands on another face.", "rev-vdW-DF2": -0.38, "r²SCAN+rVV10": -0.2, "optB88-vdW": -0.32, "RPBE": -0.08}, {"member": "C54-TiSi₂(131)", "note": "SiCl3F* is taken as it lands from the gas, with no full bond from its Si to the slab. A form with one may be much lower, and may be the one in which it lands on another face.", "rev-vdW-DF2": -2.08, "r²SCAN+rVV10": -1.89, "optB88-vdW": -2.03, "RPBE": -1.89}, {"member": "CoSi(100)", "note": "SiCl3F* is taken as it lands from the gas, with no full bond from its Si to the slab. A form with one may be much lower, and may be the one in which it lands on another face.", "rev-vdW-DF2": -0.75, "r²SCAN+rVV10": -0.71, "optB88-vdW": -0.73, "RPBE": -0.64}, {"member": "CoSi₂(110)", "note": "SiCl3F* is taken as it lands from the gas, with no full bond from its Si to the slab. A form with one may be much lower, and may be the one in which it lands on another face.", "rev-vdW-DF2": -0.61, "r²SCAN+rVV10": -0.63, "optB88-vdW": -0.54, "RPBE": -0.25}, {"member": "CoSi₂(111)", "note": "SiCl3F* is taken as it lands from the gas, with no full bond from its Si to the slab. A form with one may be much lower, and may be the one in which it lands on another face.", "rev-vdW-DF2": -0.55, "r²SCAN+rVV10": -0.61, "optB88-vdW": -0.45, "RPBE": -0.16}, {"member": "CsCl-type RuSi(110)", "note": "SiCl3F* is taken as it lands from the gas, with no full bond from its Si to the slab. A form with one may be much lower, and may be the one in which it lands on another face.", "rev-vdW-DF2": -0.66, "r²SCAN+rVV10": -0.55, "RPBE": -0.37}, {"member": "HfSi(210)", "note": "SiCl3F* is taken as it lands from the gas, with no full bond from its Si to the slab. A form with one may be much lower, and may be the one in which it lands on another face.", "rev-vdW-DF2": -1.81, "r²SCAN+rVV10": -1.63, "optB88-vdW": -1.82, "RPBE": -1.5}, {"member": "IrSi(011)", "note": "SiCl3F* is taken as it lands from the gas, with no full bond from its Si to the slab. A form with one may be much lower, and may be the one in which it lands on another face.", "rev-vdW-DF2": -1.5, "r²SCAN+rVV10": -1.67, "optB88-vdW": -1.36, "RPBE": -1.15}, {"member": "MnP-type RhSi(011)", "note": "SiCl3F* is taken as it lands from the gas, with no full bond from its Si to the slab. A form with one may be much lower, and may be the one in which it lands on another face.", "rev-vdW-DF2": -1.15, "r²SCAN+rVV10": -1.18, "optB88-vdW": -1.1, "RPBE": -0.74}, {"member": "Mo₃Si(110)", "note": "SiCl3F* is taken as it lands from the gas, with no full bond from its Si to the slab. A form with one may be much lower, and may be the one in which it lands on another face.", "rev-vdW-DF2": -0.88, "r²SCAN+rVV10": -0.68, "optB88-vdW": -0.83, "RPBE": -0.63}, {"member": "Mo₅Si₃(110)", "note": "SiCl3F* is taken as it lands from the gas, with no full bond from its Si to the slab. A form with one may be much lower, and may be the one in which it lands on another face.", "rev-vdW-DF2": -0.69, "r²SCAN+rVV10": -0.6, "optB88-vdW": -0.62, "RPBE": -0.18}, {"member": "NbSi₂(10-12)", "note": "SiCl3F* is taken as it lands from the gas, with no full bond from its Si to the slab. A form with one may be much lower, and may be the one in which it lands on another face.", "rev-vdW-DF2": -0.54, "r²SCAN+rVV10": -0.44, "optB88-vdW": -0.44, "RPBE": -0.03}, {"member": "NiSi(010)", "note": "SiCl3F* is taken as it lands from the gas, with no full bond from its Si to the slab. A form with one may be much lower, and may be the one in which it lands on another face.", "rev-vdW-DF2": -1.03, "r²SCAN+rVV10": -1.22, "optB88-vdW": -0.98, "RPBE": -0.66}, {"member": "NiSi(111)", "note": "SiCl3F* is taken as it lands from the gas, with no full bond from its Si to the slab. A form with one may be much lower, and may be the one in which it lands on another face.", "rev-vdW-DF2": -1.27, "r²SCAN+rVV10": -1.4, "optB88-vdW": -1.27, "RPBE": -1.09}, {"member": "NiSi₂(111)", "note": "SiCl3F* is taken as it lands from the gas, with no full bond from its Si to the slab. A form with one may be much lower, and may be the one in which it lands on another face.", "rev-vdW-DF2": -0.82, "r²SCAN+rVV10": -0.9, "optB88-vdW": -0.82, "RPBE": -0.64}, {"member": "PtSi(011)", "note": "SiCl3F* is taken as it lands from the gas, with no full bond from its Si to the slab. A form with one may be much lower, and may be the one in which it lands on another face.", "rev-vdW-DF2": -1.28, "r²SCAN+rVV10": -1.5, "optB88-vdW": -1.24, "RPBE": -1.21}, {"member": "TaSi₂(10-12)", "note": "SiCl3F* is taken as it lands from the gas, with no full bond from its Si to the slab. A form with one may be much lower, and may be the one in which it lands on another face.", "rev-vdW-DF2": -0.46, "r²SCAN+rVV10": -0.35, "optB88-vdW": -0.41, "RPBE": -0.2}, {"member": "Ti₅Si₃(0001)", "note": "SiCl3F* has no spin in r²SCAN+rVV10, which would make the slab a stronger magnet. Its energy includes rev-vdW-DF2's change with spin less the clean slab's, of -0.01 eV. SiCl3F* had the program's warning on its electronic state: unconfirmed state. SiCl3* has no spin in r²SCAN+rVV10, which would make the slab a stronger magnet. Its energy includes rev-vdW-DF2's change with spin less the clean slab's, of -0.01 eV. SiCl3* had the program's warning on its electronic state: unconfirmed state. F* has no spin in r²SCAN+rVV10, which would make the slab a stronger magnet. Its energy includes rev-vdW-DF2's change with spin less the clean slab's, of -0.04 eV. F* had the program's warning on its electronic state: changed order, unconfirmed state.", "rev-vdW-DF2": -1.72, "r²SCAN+rVV10": -1.82, "optB88-vdW": -1.69, "RPBE": -1.53}, {"member": "ZrSi₂(021)", "note": "SiCl3F* is taken as it lands from the gas, with no full bond from its Si to the slab. A form with one may be much lower, and may be the one in which it lands on another face.", "rev-vdW-DF2": -1.03, "r²SCAN+rVV10": -1.09, "optB88-vdW": -0.97, "RPBE": -0.54}, {"member": "hexagonal MoSi₂(10-11)", "note": "SiCl3F* is taken as it lands from the gas, with no full bond from its Si to the slab. A form with one may be much lower, and may be the one in which it lands on another face.", "rev-vdW-DF2": -0.25, "r²SCAN+rVV10": -0.21, "optB88-vdW": -0.24, "RPBE": 0.03}, {"member": "tetragonal MoSi₂(110)", "rev-vdW-DF2": 0.38, "r²SCAN+rVV10": 0.46, "optB88-vdW": 0.39, "RPBE": 0.24}, {"member": "tetragonal MoSi₂(112)", "note": "SiCl3F* is taken as it lands from the gas, with no full bond from its Si to the slab. A form with one may be much lower, and may be the one in which it lands on another face.", "rev-vdW-DF2": -1.21, "r²SCAN+rVV10": -1.29, "optB88-vdW": -1.22, "RPBE": -1.16}, {"member": "tetragonal WSi₂(112)", "note": "SiCl3F* is taken as it lands from the gas, with no full bond from its Si to the slab. A form with one may be much lower, and may be the one in which it lands on another face.", "rev-vdW-DF2": -1.28, "r²SCAN+rVV10": -1.39, "optB88-vdW": -1.28, "RPBE": -1.25}, {"member": "δ-Ni₂Si(100)", "note": "SiCl3F* is taken as it lands from the gas, with no full bond from its Si to the slab. A form with one may be much lower, and may be the one in which it lands on another face.", "rev-vdW-DF2": -0.26, "r²SCAN+rVV10": -0.18, "optB88-vdW": -0.26, "RPBE": -0.29}]}, {"quantity": "the barrier, as the rise from the reactants to the highest of them, the top and the products, in eV"}]}